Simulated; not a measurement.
{"formula": "ZnBe3Te4", "space_group": "P-43m", "property": "point defect", "of": {"defect": "Cr on Zn's site"}, "method": {"name": "HSE06 supercell at one k-point, with the atoms held where r²SCAN left them after a search in PBEsol, and corrected for its size", "program": "VASP 6.6.1, with our DFT code for the band gap and the permittivities, and pydefect 0.10.1 for the correction", "known_error": "Twelve levels of V to Ni in five semiconductors, none an oxide or halide, lay 0.2 eV too near the valence band on average and up to 0.75."}, "notes": ["Where Cr has a partly filled d or f shell, its levels are less sure, since its structures and spins come from semilocal functionals, and a hybrid too can misplace such a shell.", "Only the nearest neighbours are listed, so longer bonds may be left out.", "The remaining notes are on the crystal's structure and ground state.", "The gap in r²SCAN is typically 20 to 30% too narrow, by our tests.", "With spin–orbit coupling a gap in r²SCAN is usually too narrow, so it needn't be nearer the real one than the gap without."], "caution": "Some of these results are doubtful; see the notes after them.", "structure": {"cell": {"a": 5.777}, "sites": [["Zn", "1a", 0, 0, 0], ["Be", "3c", 0, 0.5, 0.5], ["Te", "4e", 0.2595, 0.2595, 0.2595]], "relaxed_in": "r²SCAN", "starting_structure": "a calculated one, made by putting other elements into a structure from the Materials Project or the Crystallography Open Database and relaxing it with the learned potential PET-OMat"}, "values": {"host_band_gap_eV": 2.71, "stable_charges": [1, 0, -1], "transition_levels": [{"charges": "+1/0", "above_valence_band_eV": 0.01, "below_conduction_band_eV": 2.71}, {"charges": "0/-1", "above_valence_band_eV": 1.39, "below_conduction_band_eV": 1.33}]}, "ground_state": {"method": "r²SCAN", "program": "our DFT code", "energy_above_hull_meV_per_atom": 17, "magnetic_order": "none"}, "notes_on_the_results": {"notes": ["Charges from +4 to −2 were calculated, in a supercell of 48 atoms whose images lie 10.0 Å apart. There, at one mean-value k-point, away from Γ, VASP relaxed 35 defect structures with PBEsol, and then, with r²SCAN, the best at each charge that the defect held. A relaxation stops, often at its first step in the second functional, once it is predicted to gain under 4 meV more in the first or 8 meV in the second, and that gain is counted. One that runs out of steps may have up to 50 meV left. The size correction (after Kumagai and Oba) uses a static permittivity of 8.8.", "VASP then ran HSE06 on five of the defect's structures and on the perfect cell, with the atoms held. Those are the states that were stable in r²SCAN or might become so, with any other spin that lay lowest in PBEsol but that neither of the two could hold, and the hybrid hasn't tested any other charge. The valence-band top is the perfect cell's highest level, moved by r²SCAN's step from its k-point to the true top, and the gap of 2.7 eV is HSE06's by our DFT code. These values leave out spin–orbit coupling, which narrows the ground state's gap by 0.28 eV.", "As the Fermi level rises through the gap, the defect's charge goes from +1 to 0, then −1. (+1/0) lies 0.01 eV above the valence-band top and 2.71 eV below the conduction-band bottom. (0/−1) lies 1.39 eV above the valence-band top and 1.33 eV below the conduction-band bottom.", "Counting from the valence-band top, the study from r²SCAN's energies, in the same gap, has (+1/0) at 0.32 eV; (0/−1) at 1.37 eV.", "At a charge of +1, with three unpaired electrons and 84% of the atoms' spin on one Cr, it has 4 Te at 2.62 to 2.66 Å, where Zn had 4 Te at 2.60 Å. At a charge of 0, with four unpaired electrons and 93% of the atoms' spin on one Cr, it has 4 Te at 2.67 Å, where Zn had 4 Te at 2.60 Å. At a charge of −1, with five unpaired electrons and 95% of the atoms' spin on one Cr, it has 4 Te at 2.65 Å, where Zn had 4 Te at 2.60 Å.", "In HSE06 some of the charge is in a band at a charge of +4, so that state is left out.", "The level (+1/0) lies so near the valence-band top that the charge +1 may not be stable. HSE06 often makes so wide a gap too narrow, by a few tenths of an eV or, in the widest, by over 2 eV, so levels may lie further from one edge or both than is given, and one just inside the true gap may be missed."]}, "run_times": {"this_property": ["Our DFT code, r²SCAN single point (8 atoms, 54 k-points): 6 s on 4 vCPUs (AMD EPYC).", "Our DFT code, HSE06 single point (8 atoms, 54 k-points): 15 s on 16 vCPUs (AMD EPYC).", "Our DFT code, r²SCAN single point with band energies (8 atoms, 5×5×5 k-mesh, bands at 4 k-points): 8 s on 4 vCPUs (AMD EPYC).", "Our DFT code, r²SCAN DFPT Γ-point phonons, permittivity and Born charges with their ground state (8 atoms, 5×5×5 k-mesh, further k-points of its own for the field's response): 18 s on 16 vCPUs (AMD EPYC).", "pydefect, finite-size charge corrections, 40 runs: 1 to 3 s each on 4 vCPUs (AMD EPYC), summing to 85 s.", "Its runs, timed or not, include those on the perfect crystal, and the semilocal search for the defect's structures."]}}